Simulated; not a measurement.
{"film": "amorphous InGaZnO₄", "guest": "Zr", "charge": "+4", "method": "Plane-wave PAW DFT in our DFT code, at Γ, in fixed periodic cells with one added atom of the guest. Many starts were proposed by a learned potential, and r²SCAN found every structure here, with a cutoff of 330 eV, coarse grids and a held total spin. Energies are single points at those structures, with a free spin and the program's search for lower electronic states, in r²SCAN, r²SCAN+rVV10 and PBEsol at 570 eV, and in HSE06 and DD-PBE0 at 510 eV. (The cutoffs are smooth, and the program's warnings quote their upper ends, 10% higher.) Another method may prefer another site, spin or path than r²SCAN's. DD-PBE0 is PBE0 with 1/ε∞ of exact exchange, here 0.25. A full shell with a wide gap was tested for a magnetic state only in r²SCAN. There is no spin–orbit coupling, and no thermal or zero-point term. A cell's highest filled and lowest empty Kohn–Sham levels are given where they lie at the guest, shifted for its images, which can put them outside the gap.", "cells": "The film is modelled by 6 periodic cells, with no surface, which were chosen from 8 for a low energy and a wide gap. First the learned potential PET-MAD-S 1.6 quenched them from the melt at a median rate of about 60 K/ps, with springs to keep hot anions from pairing. r²SCAN, in an earlier build of our DFT code, then aged each by keeping whichever of over 100 local disturbances lowered it, and r²SCAN+rVV10 relaxed it to zero stress. This record uses 3 of them.", "check_against_measurements": "This film and charge haven't been checked. In the method's main check, which it missed, singly charged ions' barriers in SiO₂ and As₂Se₃ were about a quarter too low. Six looser comparisons were from 56% too low to 31% too high, and four disputed or doubtful measurements were missed by factors of 2 to 9.", "known_errors": "Cells' barriers scatter by a median 21% of their mean. A missed chain leaves a barrier too high, and a missed site too low. Searched twice as hard from another seed, 11 barriers under 2.8 eV moved by a mean of 7% (37% at worst). Higher ones are usually too high: 11 moved by a mean of 12% (39% at worst), mostly downwards. The RPA, at r²SCAN's structures, differed from 113 full shells' barriers by a mean of 4%, and VASP's r²SCAN from 14 barriers by 1%. In cells four times as large, 9 barriers at charge +1 moved by a mean of 1.4%, and 3 other saddles weren't found again. Real films have rarer and deeper traps, and other defects, than a few small cells do.", "film_alone": {"atoms_in_a_cell": {"Ga": 15, "In": 15, "O": 60, "Zn": 15}, "density_g_per_cm3": 6.12, "r²SCAN_permittivity_at_Γ_as_a_median_of_three_cells": {"static": 12.6, "optical": 3.97}, "gap_at_Γ_eV": {"r²SCAN": 1.51, "r²SCAN+rVV10": 1.47, "PBEsol": 0.96, "HSE06": 2.66, "DD-PBE0": 3.38}}, "definitions": "A cell's barrier is the highest top on the lowest chain of hops found that takes the guest from its lowest site to a site at least 10 Å away, and counts from the lowest site. The search, in r²SCAN, pulled the guest from the low sites in many directions, ran elastic bands between some of them, converged the saddles that mattered, and relaxed to both sides of each. The other methods were run only at the first site and r²SCAN's one or two highest tops, so they can miss their own highest. It's that atom's own barrier, with no field and no other defect. The charge is the whole cell's, and the barrier has no correction for its images. The film's strain energy is that of its atoms as they stand, with the guest taken away, over the untouched film. Its lasting change compares the last site with the first, each emptied and relaxed. Two of the film's atoms count as bonded up to 0.33 Å over their covalent radii's sum, unless both are Si, Ge, B or P and they share two or more N, O or C neighbours. A bond is listed as broken or made only if their distance also changes by over 0.5 Å, and a metal's contacts with metals, Si or Ge aren't listed.", "this_charge's_mean_energy_over_the_stablest_at_mid-gap_eV": {"r²SCAN": 0.0, "HSE06": 0.0}, "mean_barrier_eV": {"r²SCAN": 4.01, "r²SCAN+rVV10": 4.01, "PBEsol": 3.7, "HSE06": 4.01, "DD-PBE0": 4.03}, "methods_spread_percent_of_r²SCAN's": 8, "methods_agree_on_the_cells'_order": true, "rates": {"about": "log₁₀ of the rate a second of such a move, from each method's mean barrier, with an assumed prefactor of 10¹³ a second, no field, and the film and the charge unchanged. An error of 0.2 eV is 1.5 powers of ten at 400 °C.", "100 °C": {"r²SCAN": -41.2, "r²SCAN+rVV10": -41.2, "PBEsol": -37.0, "HSE06": -41.2, "DD-PBE0": -41.4, "r²SCAN's_slowest_and_fastest_cells": [-46.5, -36.6]}, "400 °C": {"r²SCAN": -17.0, "r²SCAN+rVV10": -17.0, "PBEsol": -14.7, "HSE06": -17.0, "DD-PBE0": -17.2, "r²SCAN's_slowest_and_fastest_cells": [-20.0, -14.5]}}, "by_cell": {"cell 1": {"search": "13 paths that a learned potential proposed, 746 pulls and 28 bands met 537 sites and 93 converged saddles, in 46,235 force calls, of which the last 6,422 gained little or nothing. It had gone on from a lower site that was found after it first ended.", "barrier_eV": {"r²SCAN": 3.96, "r²SCAN+rVV10": 3.97, "PBEsol": 3.74, "HSE06": 3.9, "DD-PBE0": 3.91}, "r²SCAN": {"lowest_site": {"film's_bonds_changed": {"broken": {"Ga–O": 5, "In–O": 5, "Zn–O": 19}, "made": {"Ga–O": 5, "In–O": 6, "Zn–O": 16}}, "neighbours_Å": "O 2.04, O 2.07, O 2.08, O 2.09, O 2.20, O 2.38", "guest's_Bader_charge_e": 2.7, "cell's_moment_μB": 0, "film's_strain_energy_eV": 7.72, "atoms_within_3.6_Å_of_the_guest_xyz": "O -1.22 -1.57 0.49; O 0.74 -1.28 -1.45; O 0.92 0.20 1.85; O -1.29 1.46 0.76; O -1.41 0.23 -1.67; O 1.77 1.36 -0.82; Zn 2.90 -0.04 1.37; Ga -0.55 -1.12 -2.99; O 2.84 -1.63 0.35; In -0.21 2.15 2.49; In -2.99 -1.09 -0.90; Zn 0.69 3.20 -0.66; In -0.38 -3.33 -0.61; Ga 0.53 -0.89 3.32; Ga -1.95 1.81 -2.42; Ga 2.46 -2.26 -1.33"}, "highest_top": {"distance_from_the_lowest_site_Å": 2.0, "film's_bonds_changed_since_then": {"broken": {"Ga–O": 4, "Zn–O": 12}, "made": {"Zn–O": 12}}, "neighbours_Å": "O 1.96, O 2.00, O 2.02, O 2.04, O 2.50, O 2.81", "guest's_Bader_charge_e": 2.61, "cell's_moment_μB": 0, "film's_strain_energy_eV": 9.93, "atoms_within_3.6_Å_of_the_guest_xyz": "O -0.78 -1.28 -1.26; O -0.71 1.82 -0.43; O 1.92 0.57 0.25; O -0.11 -1.45 1.42; O 0.40 1.04 2.23; O -2.48 -0.66 1.14; Ga 2.02 -0.10 2.02; O 1.44 -0.72 -2.51; In 0.66 2.81 0.94; In -1.95 -2.45 0.17; Zn -1.38 -0.92 2.81; Zn 1.20 1.24 -2.94; O 2.38 -1.89 1.60; In -2.20 -0.49 -2.62; Ga 0.88 -3.08 1.44; Ga -2.40 2.48 -0.82; O -0.66 0.75 -3.45"}, "hops": [{"top_eV": 2.85, "top_is": "the highest point of a pull or a band, as no saddle converged", "neighbours_at_the_top_Å": "O 1.93, O 1.97, O 2.04, O 2.19, O 2.55, O 2.65", "next_site_eV": 1.38, "neighbours_there_Å": "O 2.01, O 2.01, O 2.06, O 2.10, O 2.21, O 2.25", "guest_moves_Å": 2.7, "film's_largest_move_Å": 2.4, "lesser_sites_passed": 1}, {"top_eV": 3.96, "neighbours_at_the_top_Å": "O 1.96, O 2.00, O 2.02, O 2.04, O 2.50, O 2.81", "next_site_eV": 0.23, "neighbours_there_Å": "O 1.93, O 2.04, O 2.08, O 2.15, O 2.24, O 2.85", "guest_moves_Å": 2.0, "film's_largest_move_Å": 2.2, "lesser_sites_passed": 5}, {"top_eV": 2.49, "neighbours_at_the_top_Å": "O 1.94, O 1.95, O 1.98, O 2.01", "next_site_eV": 1.58, "neighbours_there_Å": "O 1.96, O 1.98, O 1.99, O 2.00", "guest_moves_Å": 1.8, "film's_largest_move_Å": 3.3, "lesser_sites_passed": 4}, {"top_eV": 2.69, "neighbours_at_the_top_Å": "O 1.96, O 2.00, O 2.01, O 2.20, O 2.25, O 2.71", "next_site_eV": 0.56, "neighbours_there_Å": "O 2.02, O 2.06, O 2.08, O 2.16, O 2.25, O 2.42", "guest_moves_Å": 2.0, "film's_largest_move_Å": 2.2, "lesser_sites_passed": 7}, {"top_eV": 2.83, "neighbours_at_the_top_Å": "O 1.95, O 2.00, O 2.11, O 2.14, O 2.25", "next_site_eV": 0.08, "neighbours_there_Å": "O 1.96, O 2.03, O 2.06, O 2.11, O 2.19", "guest_moves_Å": 3.0, "film's_largest_move_Å": 3.5, "lesser_sites_passed": 3}, {"top_eV": 3.07, "top_is": "the highest point of a pull or a band, as no saddle converged", "neighbours_at_the_top_Å": "O 2.04, O 2.09, O 2.10, O 2.13, O 2.19, O 2.74, O 2.85", "next_site_eV": 1.9, "neighbours_there_Å": "O 2.03, O 2.05, O 2.07, O 2.16, O 2.25, O 2.26", "guest_moves_Å": 3.0, "film's_largest_move_Å": 2.4, "lesser_sites_passed": 7}], "film's_bonds_changed_at_the_end": {"broken": {"Ga–O": 2, "In–O": 5, "Zn–O": 13}, "made": {"Ga–O": 3, "In–O": 2, "Zn–O": 14}}, "lasting_change_in_the_film_eV": -0.15}}, "cell 2": {"search": "7 paths that a learned potential proposed, 272 pulls and 22 bands met 235 sites and 51 converged saddles, in 17,989 force calls, of which the last 5,134 gained little or nothing.", "barrier_eV": {"r²SCAN": 4.4, "r²SCAN+rVV10": 4.42, "PBEsol": 3.99, "HSE06": 4.39, "DD-PBE0": 4.41}, "r²SCAN": {"lowest_site": {"film's_bonds_changed": {"broken": {"Ga–O": 3, "In–O": 6, "Zn–O": 5}, "made": {"Ga–O": 1, "In–O": 9, "Zn–O": 8}}, "neighbours_Å": "O 1.99, O 2.02, O 2.19, O 2.25, O 2.36, O 2.49, O 2.68", "guest's_Bader_charge_e": 2.69, "cell's_moment_μB": 0, "film's_strain_energy_eV": 7.13, "atoms_within_3.6_Å_of_the_guest_xyz": "O 1.35 1.41 0.41; O -1.38 0.85 1.22; O -1.50 -0.32 -1.57; O 1.83 -1.00 0.85; O -0.92 -2.07 0.69; O 0.79 1.08 -2.10; O 1.26 -1.65 -1.70; Ga 1.89 2.39 -1.23; O -1.11 3.16 -0.35; Zn 3.27 0.48 0.72; Zn 1.48 -1.62 2.61; In -2.23 -2.45 -0.90; O -0.18 -0.90 3.33; In 2.49 -0.16 -2.48; Ga -3.24 0.35 -1.39; Zn -1.80 -1.85 2.50"}, "highest_top": {"distance_from_the_lowest_site_Å": 8.5, "film's_bonds_changed_since_then": {"broken": {"Ga–O": 1, "In–O": 8, "Zn–O": 10}, "made": {"Ga–O": 5, "In–O": 7, "Zn–O": 10}}, "neighbours_Å": "O 1.91, O 1.96, O 2.00, O 2.17, O 2.43, O 3.00", "guest's_Bader_charge_e": 2.6, "cell's_moment_μB": 0, "film's_strain_energy_eV": 9.2, "atoms_within_3.6_Å_of_the_guest_xyz": "O -0.33 -1.68 -0.84; O 1.62 1.09 0.08; O -1.86 0.34 0.66; O 0.65 -1.15 1.72; O -0.79 0.56 -2.23; Zn -2.35 -1.26 -0.51; O -0.14 1.11 2.78; Ga -1.59 1.97 1.75; O -0.36 3.04 0.89; Zn 3.10 0.49 -1.03; In 1.85 1.57 2.30; Zn 1.21 3.21 -0.32; Ga 0.28 -2.70 -2.20; In 2.62 -1.73 1.59; Ga -0.17 -0.80 3.43"}, "hops": [{"top_eV": 4.0, "top_is": "the highest point of a pull or a band, as no saddle converged", "neighbours_at_the_top_Å": "O 1.93, O 2.04, O 2.05, O 2.15, O 2.62, O 2.62, O 2.78", "next_site_eV": 2.27, "neighbours_there_Å": "O 2.10, O 2.10, O 2.15, O 2.22, O 2.25, O 2.32, O 2.36", "guest_moves_Å": 0.3, "film's_largest_move_Å": 3.1, "lesser_sites_passed": 3}, {"top_eV": 3.66, "top_is": "the highest point of a pull or a band, as no saddle converged", "neighbours_at_the_top_Å": "O 1.96, O 1.99, O 2.06, O 2.15, O 2.17, O 2.70", "next_site_eV": 3.02, "neighbours_there_Å": "O 2.00, O 2.03, O 2.05, O 2.10, O 2.13, O 2.50", "guest_moves_Å": 2.0, "film's_largest_move_Å": 1.7, "lesser_sites_passed": 1}, {"top_eV": 4.14, "top_is": "the highest point of a pull or a band, as no saddle converged", "neighbours_at_the_top_Å": "O 2.05, O 2.06, O 2.08, O 2.14, O 2.16, O 2.49, O 2.78", "next_site_eV": 2.2, "neighbours_there_Å": "O 2.01, O 2.06, O 2.11, O 2.23, O 2.25, O 2.31, O 2.41", "guest_moves_Å": 2.5, "film's_largest_move_Å": 1.3, "lesser_sites_passed": 2}, {"top_eV": 4.08, "neighbours_at_the_top_Å": "O 1.94, O 1.98, O 2.00, O 2.01", "next_site_eV": 1.25, "neighbours_there_Å": "O 2.03, O 2.08, O 2.09, O 2.12, O 2.12, O 2.42", "guest_moves_Å": 2.6, "film's_largest_move_Å": 2.2, "lesser_sites_passed": 3}, {"top_eV": 4.4, "neighbours_at_the_top_Å": "O 1.91, O 1.96, O 2.00, O 2.17, O 2.43, O 3.00", "next_site_eV": 1.34, "neighbours_there_Å": "O 2.01, O 2.02, O 2.03, O 2.09, O 2.15, O 2.90", "guest_moves_Å": 4.3, "film's_largest_move_Å": 2.3, "lesser_sites_passed": 9}, {"top_eV": 3.81, "neighbours_at_the_top_Å": "O 1.96, O 2.03, O 2.06, O 2.07, O 2.28, O 2.63", "next_site_eV": 3.74, "neighbours_there_Å": "O 1.95, O 2.02, O 2.08, O 2.11, O 2.18, O 2.60", "guest_moves_Å": 2.2, "film's_largest_move_Å": 1.9, "lesser_sites_passed": 1}], "film's_bonds_changed_at_the_end": {"broken": {"Ga–O": 1, "In–O": 10, "Zn–O": 13}, "made": {"Ga–O": 5, "In–O": 6, "Zn–O": 9}}, "lasting_change_in_the_film_eV": -2.02}}, "cell 3": {"search": "11 paths that a learned potential proposed, 537 pulls and 20 bands met 401 sites and 88 converged saddles, in 35,899 force calls, of which the last 1,173 gained little or nothing. It had gone on from a lower site that was found after it first ended.", "barrier_eV": {"r²SCAN": 3.67, "r²SCAN+rVV10": 3.66, "PBEsol": 3.38, "HSE06": 3.76, "DD-PBE0": 3.77}, "r²SCAN": {"lowest_site": {"film's_bonds_changed": {"broken": {"Ga–O": 4, "Zn–O": 8}, "made": {"Ga–O": 2, "Zn–O": 5}}, "neighbours_Å": "O 2.04, O 2.04, O 2.06, O 2.15, O 2.20, O 2.22", "guest's_Bader_charge_e": 2.69, "cell's_moment_μB": 0, "film's_strain_energy_eV": 6.55, "atoms_within_3.6_Å_of_the_guest_xyz": "O -1.11 -1.05 1.34; O 1.71 0.39 1.05; O -1.13 1.71 0.20; O 1.07 0.61 -1.76; O -1.37 -0.54 -1.63; O 0.86 -1.96 -0.61; In 0.62 -1.34 -2.66; Zn 0.43 -1.93 2.31; Ga -0.02 3.23 0.15; In 3.02 1.34 -0.44; Zn -1.66 0.94 -2.94; O 1.77 3.00 0.41; O 0.03 1.82 3.04; Zn 2.86 -2.09 -0.17; Ga -2.98 1.99 -0.18"}, "highest_top": {"distance_from_the_lowest_site_Å": 2.4, "film's_bonds_changed_since_then": {"broken": {"In–O": 1, "Zn–O": 3}, "made": {"Ga–O": 1, "In–O": 2, "Zn–O": 2}}, "neighbours_Å": "O 2.00, O 2.07, O 2.08, O 2.10, O 2.17, O 2.28", "guest's_Bader_charge_e": 2.61, "cell's_moment_μB": 0, "film's_strain_energy_eV": 8.94, "atoms_within_3.6_Å_of_the_guest_xyz": "O -0.76 -1.54 -1.02; O -1.45 -0.02 1.48; O 1.23 -0.81 1.47; O 1.71 0.22 -1.20; O 0.42 1.90 0.96; O -0.99 1.31 -1.58; Zn 0.82 -1.27 -2.12; In -2.96 -0.13 0.10; In 0.49 0.81 2.84; Zn 2.16 2.38 0.03; In 3.14 -0.74 0.36; Ga -0.83 3.24 0.67; Ga 0.21 2.66 -2.15; O 2.63 -2.28 -0.91"}, "hops": [{"top_eV": 3.67, "neighbours_at_the_top_Å": "O 2.00, O 2.07, O 2.08, O 2.10, O 2.17, O 2.28", "next_site_eV": 0.7, "neighbours_there_Å": "O 2.03, O 2.04, O 2.06, O 2.10, O 2.13, O 2.38", "guest_moves_Å": 2.4, "film's_largest_move_Å": 3.5, "lesser_sites_passed": 2}, {"top_eV": 3.61, "neighbours_at_the_top_Å": "O 1.96, O 1.99, O 2.00, O 2.26, O 2.40, O 2.88, O 2.96, Zn 3.04", "next_site_eV": 0.21, "neighbours_there_Å": "O 2.04, O 2.08, O 2.17, O 2.17, O 2.20, O 2.27, O 2.69", "guest_moves_Å": 4.5, "film's_largest_move_Å": 3.4, "lesser_sites_passed": 3}, {"top_eV": 3.03, "top_is": "a site with next to no barrier beside it", "neighbours_at_the_top_Å": "O 2.01, O 2.02, O 2.03, O 2.26, O 2.29, O 2.42", "next_site_eV": 0.71, "neighbours_there_Å": "O 2.00, O 2.08, O 2.09, O 2.17, O 2.24, O 2.45, O 2.67", "guest_moves_Å": 0.2, "film's_largest_move_Å": 0.7, "lesser_sites_passed": 1}, {"top_eV": 2.69, "neighbours_at_the_top_Å": "O 1.94, O 2.02, O 2.06, O 2.19, O 2.44, O 2.82", "next_site_eV": 0.3, "neighbours_there_Å": "O 2.04, O 2.09, O 2.16, O 2.19, O 2.19, O 2.25, O 2.74", "guest_moves_Å": 0.2, "film's_largest_move_Å": 0.9, "lesser_sites_passed": 5}, {"top_eV": 3.38, "neighbours_at_the_top_Å": "O 1.91, O 1.93, O 2.08, O 2.15, O 2.49", "next_site_eV": 1.99, "neighbours_there_Å": "O 2.02, O 2.04, O 2.08, O 2.11, O 2.25, O 2.41", "guest_moves_Å": 3.1, "film's_largest_move_Å": 1.1, "lesser_sites_passed": 2}, {"top_eV": 3.43, "neighbours_at_the_top_Å": "O 1.97, O 1.99, O 2.01, O 2.04, O 2.92", "next_site_eV": 3.05, "neighbours_there_Å": "O 2.02, O 2.05, O 2.10, O 2.12, O 2.13, O 2.34", "guest_moves_Å": 3.4, "film's_largest_move_Å": 1.2, "lesser_sites_passed": 2}], "film's_bonds_changed_at_the_end": {"broken": {"Ga–O": 1, "In–O": 3, "Zn–O": 7}, "made": {"Ga–O": 1, "Zn–O": 6}}, "lasting_change_in_the_film_eV": -0.4}}}, "doubts": ["Some of these results are doubtful; see the notes after them."], "notes_on_the_results": {"doubts": ["The search in cell 3 was still finding lower chains or sites near its end."]}, "run_times": ["further relaxations at one charge, in r²SCAN at the searches' cutoff, in our DFT code, 3 runs (106 atoms): 92 to 105 s each on one H100.", "a stretch of the search for hops, in r²SCAN at the searches' cutoff, in our DFT code, 12 runs (106 atoms): 356 to 3,004 s each on one H100.", "searches for saddles and their ends with a learned potential, and not DFT, 10 runs (106 atoms): 297 to 1,005 s each on one shared H100.", "saddles from proposed paths, in r²SCAN at the searches' cutoff, in our DFT code, 5 runs (106 atoms): 119 to 299 s each on one H100.", "bands that could complete a lower chain, in r²SCAN at the searches' cutoff, in our DFT code, 3 runs (106 atoms): 38 to 51 s each on one H100.", "relaxations of the film with the guest taken out, in r²SCAN at the searches' cutoff, in our DFT code, 5 runs (105 atoms): 247 to 936 s each on 4 vCPUs (AMD EPYC 9755).", "single points in r²SCAN, with the search for lower states, in our DFT code, 14 runs (105 to 106 atoms): 138 to 1,011 s each on 8 vCPUs (AMD EPYC 9755).", "single points in r²SCAN, then r²SCAN+rVV10, then PBEsol, with the search for lower states, in our DFT code, 7 runs (106 atoms): 139 to 323 s each on 8 vCPUs (AMD EPYC 9755).", "single points in HSE06, then DD-PBE0, with the search for lower states, in our DFT code, 7 runs (106 atoms): 19 to 35 s each on one H100."]}